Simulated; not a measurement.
{"formula": "Y3AgGa3", "space_group": "C2/m", "property": "optical response and colour of a metal", "method": {"name": "r²SCAN", "program": "dft", "known_error": "In our tests on 21 metals, its reflectance near 633 nm missed the measured one by 4 percentage points in the median, but by 19 to 28 in copper, TiN and AuAl₂, and in an earlier test by 38 in VN."}, "notes": ["The spectrum is that of independent particles, without local fields or spin–orbit coupling. The free electrons' damping isn't calculated, but taken as 0.1 eV. The transitions between bands are smeared by 0.1 eV, and their lifetimes, which would smooth peaks and dips, are left out.", "A reflectance is a flat surface's at normal incidence, and the colour is that of its mirror reflection in daylight. They and ε are means over polarisations. The film is free-standing and has that mean ε, and the sunlight is AM1.5G. The sphere is far smaller than the wavelength, and a value for a range is a mean over photon energy.", "The lowest plasmon is taken as the first energy at which ε₁ rises through zero with an ε₂ under 2, or under 5 if that zero is sharp. The strongest peak of energy loss can lie far higher. Over 8 eV ε₁ often grazes zero, so the plasmon can be many eV wide, and another zero could have counted. Its energy hasn't been tested against measurement."], "caution": "The crystal's structure or ground state is in some doubt; see the notes after the results.", "structure": {"cell": {"a": 10.759, "b": 4.403, "c": 14.273, "beta": 110.16}, "sites": [["Y", "4i", 0.0372, 0, 0.3811], ["Y", "4i", 0.1038, 0, 0.9243], ["Y", "4i", 0.2376, 0, 0.2242], ["Ag", "4i", 0.2541, 0, 0.6065], ["Ga", "4i", 0.3758, 0, 0.4538], ["Ga", "4i", 0.3912, 0, 0.9249], ["Ga", "4i", 0.4741, 0, 0.7726]], "relaxed_in": "r²SCAN", "starting_structure": "a calculated one from the Alexandria database"}, "values": {"unscreened_plasma_energy_of_free_electrons_eV": 2.38, "least_unscreened_plasma_energy_over_polarisations_eV": 1.89, "polarisation_of_plasmon_and_onset": "in the direction in which the crystal conducts best", "lowest_plasmon_eV": 13.26, "interband_onset_eV": null, "reflectance_percent": {"450 nm": 39, "550 nm": 47, "633 nm": 52, "650 nm": 53}, "permittivity_at_633_nm": {"ε1": -2.6, "ε2": 14}, "interband_ε2": {"0.5 eV": 52, "0.75 eV": 47, "1 eV": 37, "1.25 eV": 29, "1.5 eV": 19, "2 eV": 13, "3 eV": 8.4, "5 eV": 9.7}, "plasmonic_quality_−ε1/ε2_at_633_nm": 0.19, "colour_CIELAB": {"L*": 74, "a*": 1, "b*": 9, "C*": 9}, "sunlight_absorbed_by_an_opaque_piece_percent": 46, "daylight_through_a_10_nm_film_percent": 36, "width_of_hyperbolic_range_eV": 0.0, "absorption_of_a_small_sphere_in_water_um2_per_um3": {"400 to 700 nm": 22, "700 to 1350 nm": 6.5}, "mean_interband_ε2_from_800_to_2500_nm": 36}, "ground_state": {"method": "r²SCAN", "program": "dft", "energy_above_hull_meV_per_atom": 19, "magnetic_order": "none", "kind_of_order_is_decided_in_this_method": false}, "notes_on_the_results": {"notes": ["The free electrons' plasma energy is 2.38 eV (2.9 along b, 2.2 at 15° from a and 1.9 at 35° from c). The plasmon is given for light polarised in the direction in which the crystal conducts best. That polarisation's ε₁ first rises through zero at 1.15 eV, but with an ε₂ of 23 that is too damped to count as a plasmon. The lowest zero that is sharp, or has little loss, is the plasmon at 13.26 eV.", "For light polarised in the direction in which the crystal conducts best, the ε₂ of the transitions between bands is already over 1 at 0.3 eV, the lowest energy that is looked at, so no onset is given. A clear window, in which it stays under 1 just above the plasmon, is looked for only where the plasmon lies under 5 eV.", "At 633 nm, by axis, ε is −5.8 + 16i at 6° from a, −2.6 + 12i nearly perpendicular to the ab plane and 0.49 + 14i along b. Depending on the polarisation, the reflectance runs from 47 to 58%, a contrast of 11 points.", "The absorption of a small sphere of it in water has no strong, clear peak between 0.5 and 5 eV, but rises to 51 μm² per μm³ by 5 eV. The sphere's plasmon needs ε₁ near −3.5 and a small ε₂.", "From 1.69 eV to 3.10 eV, ε₁ is negative for one polarisation and positive for another, and that is the widest of several such stretches. But to count as hyperbolic it has to be larger in size than ε₂ in both, and no such range is 0.05 eV wide. Within that stretch it comes nearest at 2.72 eV, where ε is −1.9 + 9.2i nearly perpendicular to the bc plane and 1.9 + 8.0i at 3° from c.", "The remaining notes are on the crystal's structure and ground state.", "The magnetic order is undecided, since the lowest states are too close to rank with confidence."]}, "run_times": {"this_property": ["r²SCAN single point with independent-particle optics (14 atoms, 225 k-points, 212 bands, k·p interpolation between the k-points): 76 s on 16 vCPUs (AMD EPYC)."]}}